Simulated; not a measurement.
{"formula": "YbGa6", "space_group": "P4/nbm", "property": "optical response and colour of a metal", "method": {"name": "r²SCAN", "program": "dft", "known_error": "In our tests on 21 metals, its reflectance near 633 nm missed the measured one by 4 percentage points in the median, but by 19 to 28 in copper, TiN and AuAl₂, and in an earlier test by 38 in VN."}, "notes": ["The spectrum is that of independent particles, without local fields or spin–orbit coupling. The free electrons' damping isn't calculated, but taken as 0.1 eV. The transitions between bands are smeared by 0.1 eV, and their lifetimes, which would smooth peaks and dips, are left out.", "A reflectance is a flat surface's at normal incidence, and the colour is that of its mirror reflection in daylight. They and ε are means over polarisations. The film is free-standing and has that mean ε, and the sunlight is AM1.5G. The sphere is far smaller than the wavelength, and a value for a range is a mean over photon energy.", "Correlation, which makes the electrons of a narrow f band heavier, is left out, so the real plasma energies are probably lower. r²SCAN misplaces the f levels of Yb, so the transitions from or to them are unreliable.", "The lowest plasmon is taken as the first energy at which ε₁ rises through zero with an ε₂ under 2, or under 5 if that zero is sharp. The strongest peak of energy loss can lie far higher. Over 8 eV ε₁ often grazes zero, so the plasmon can be many eV wide, and another zero could have counted. Its energy hasn't been tested against measurement.", "The remaining notes are on the crystal's structure and ground state.", "r²SCAN binds trivalent Yb too weakly, by about 0.6 eV for each Yb atom beyond its usual error, and divalent YbCl₂ by 0.4, in our tests against measurement. It also puts Yb's filled 4f levels too high, which narrows the gap of a compound of divalent Yb or closes it."], "caution": "The crystal's structure or ground state is in some doubt; see the notes after the results.", "values": {"unscreened_plasma_energy_of_free_electrons_eV": 4.59, "least_unscreened_plasma_energy_over_polarisations_eV": 2.9, "polarisation_of_plasmon_and_onset": "across c", "lowest_plasmon_eV": 13.87, "interband_onset_eV": null, "reflectance_percent": {"450 nm": 63, "550 nm": 64, "633 nm": 62, "650 nm": 61}, "permittivity_at_633_nm": {"ε1": 3.8, "ε2": 35}, "interband_ε2": {"0.5 eV": 59, "0.75 eV": 36, "1 eV": 24, "1.25 eV": 32, "1.5 eV": 37, "2 eV": 35, "3 eV": 25, "5 eV": 6.2}, "colour_CIELAB": {"L*": 84, "a*": -1, "b*": 0, "C*": 1}, "sunlight_absorbed_by_an_opaque_piece_percent": 37, "daylight_through_a_10_nm_film_percent": 13, "width_of_hyperbolic_range_eV": 0.0, "absorption_of_a_small_sphere_in_water_um2_per_um3": {"400 to 700 nm": 9.0, "700 to 1350 nm": 3.5}, "mean_interband_ε2_from_800_to_2500_nm": 36}, "structure": {"origin_choice": 2, "cell": {"a": 5.947, "c": 7.63}, "sites": [["Yb", "2c", 0.75, 0.25, 0], ["Ga", "4g", 0.25, 0.25, 0.1579], ["Ga", "8m", 0.0271, 0.9729, 0.342]], "relaxed_in": "r²SCAN", "starting_structure": "a calculated one from the Materials Project"}, "ground_state": {"method": "r²SCAN", "program": "dft", "energy_above_hull_meV_per_atom": 6, "magnetic_order": "none"}, "notes_on_the_results": {"notes": ["The free electrons' plasma energy is 4.59 eV (5.2 across c and 2.9 along c). The plasmon is given for light polarised across c, where the crystal conducts best. That polarisation's ε₁ first rises through zero at 1.11 eV, but with an ε₂ of 30 that is too damped to count as a plasmon. The lowest zero that is sharp, or has little loss, is the plasmon at 13.87 eV.", "Up to 8 eV, the mean ε₂ of the transitions between bands has a local peak of 39 at 1.4 eV. For light polarised across c, the ε₂ of the transitions between bands is already over 1 at 0.3 eV, the lowest energy that is looked at, so no onset is given. A clear window, in which it stays under 1 just above the plasmon, is looked for only where the plasmon lies under 5 eV.", "At 633 nm, by axis, ε is −3.1 + 36i across c and 18 + 32i along c. Depending on the polarisation, it reflects 64% across c and 57% along c, a contrast of 7 points.", "The absorption of a small sphere of it in water has no strong, clear peak between 0.5 and 5 eV, but rises to 64 μm² per μm³ by 5 eV. The sphere's plasmon needs ε₁ near −3.5 and a small ε₂.", "From 1.42 eV to 2.81 eV, ε₁ is negative for one polarisation and positive for another, and that is the widest of several such stretches. But to count as hyperbolic it has to be larger in size than ε₂ in both, and no such range is 0.05 eV wide. Within that stretch it comes nearest at 2.24 eV, where ε is −11 + 28i across c and 14 + 35i along c.", "The remaining notes are on the crystal's structure and ground state.", "The crystal lies 6 meV per atom above another structure of this formula, one built by analogy in space group P2/c.", "Spin–orbit coupling takes the ground state's density of states at the Fermi level from 0.32 to 0.55 per eV per atom. So large a change may come from a sharp peak, and is then unreliable."]}, "run_times": {"this_property": ["r²SCAN single point with independent-particle optics (14 atoms, 200 k-points, 88 empty bands): 36 min on 4 vCPUs (AMD EPYC)."]}}